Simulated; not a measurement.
{"formula": "Bi2Ge2S5", "space_group": "P-3m1", "property": "band gap", "method": {"name": "HSE06, without phonons or spin–orbit coupling, but for the values that name the coupling", "program": "dft", "known_error": "In our tests on 56 compounds of Tl, Pb or Bi, HSE06 without spin–orbit coupling missed the measured gap by 0.5 eV on average, and was usually too wide."}, "notes": ["HSE06's band edges were sought on its k-mesh, at points where the ground state's bands lie at or near their edges, and where its own levels pointed to a narrower gap. So a place that symmetry doesn't fix is usually taken from those bands, and is only rough.", "The change that spin–orbit coupling makes to the gap is from HSE06 made self-consistent with it.", "In our tests on 16 gaps under 4 eV, HSE06 with the coupling was 0.2 eV narrower than measured on average, and it can be 1 eV narrower in an ionic crystal.", "Coordinates of k are in the reciprocal axes of the conventional cell.", "The remaining notes are on the crystal's structure and ground state.", "The ground state's two gaps alone don't show whether spin–orbit coupling has inverted the bands."], "caution": "Some of these results are doubtful; see the notes after them.", "values": {"band_gap_eV": 0.98, "gap_type": "indirect", "valence_top_at": "near k = (0, 0.37, 0.39)", "conduction_bottom_at": "Γ", "least_direct_gap_eV": 1.03, "least_direct_gap_at": "Γ", "band_gap_with_spin_orbit_eV": 0.61, "least_direct_gap_with_spin_orbit_eV": 0.69}, "structure": {"cell": {"a": 3.925, "c": 15.658}, "sites": [["Bi", "2c", 0, 0, 0.3153], ["Ge", "2d", "1/3", "2/3", 0.0971], ["S", "1a", 0, 0, 0], ["S", "2d", "1/3", "2/3", 0.4099], ["S", "2d", "1/3", "2/3", 0.8075]], "relaxed_in": "r²SCAN+rVV10", "starting_structure": "a calculated one, made by putting other elements into a structure from the Materials Project or the Crystallography Open Database and relaxing it with the learned potential PET-OMat"}, "ground_state": {"method": "r²SCAN+rVV10", "program": "dft", "energy_above_hull_meV_per_atom": 85, "band_gap_eV": 0.71, "band_gap_with_spin_orbit_eV": 0.38, "magnetic_order": "none"}, "notes_on_the_results": {"notes": ["In so narrow a gap the coupling may have inverted the bands, which this calculation doesn't check."]}, "run_times": {"this_property": ["HSE06 single point with band energies (9 atoms, 98 k-points, bands at 3 k-points): 34 s on 16 vCPUs (AMD EPYC).", "HSE06+SOC single point with band energies (9 atoms, 98 k-points, bands at 1 k-point): 2.6 min on 32 vCPUs (AMD EPYC).", "Together these used 91 vCPU-minutes."]}}